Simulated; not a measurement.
{"formula": "GaN", "space_group": "F-43m", "property": "the optical frequencies, with the atoms that move in each", "method": {"name": "lattice dynamics at Γ, starting from the crystal as relaxed in revPBE+D3", "program": "our DFT code", "run_in": "revPBE+D3", "as_run": ["Our DFT code calculated the vibrations at Γ by perturbation theory in revPBE+D3, for the relaxed crystal."], "in_general": "The harmonic frequencies at the zone centre of the primitive cell are calculated in the ground state's own method and magnetic order, for a metal or an insulator. They leave out the longitudinal shift, anharmonicity and the rest of the zone, so they can't show that a crystal is stable. Against 15 or more crystals' measurements, r²SCAN's and HSE06's highest frequency was typically 2 or 3% off, more if soft. Our DFT code gives the force constants, or VASP the forces on displaced atoms, from which our own scripts take them. The scripts impose the crystal's symmetry and the acoustic sum rule, and find the modes."}, "notes": ["Our DFT code calculated the vibrations at Γ by perturbation theory in revPBE+D3, for the relaxed crystal."], "values": {"lowest_optical_vibration_at_Γ_in_cm⁻¹": 539, "highest_vibration_at_Γ_without_the_longitudinal_shift_in_cm⁻¹": 539}, "structure": {"cell": {"a": 4.512}, "sites": [["Ga", "4a", 0, 0, 0], ["N", "4c", 0.25, 0.25, 0.25]], "relaxed_in": "revPBE+D3", "starting_structure": "a calculated one from the Open Quantum Materials Database"}, "notes_on_the_results": {"notes": ["Optical vibrations at Γ in cm⁻¹: 539 (×3). Its kinetic energy is 83% N and 17% Ga. In a polar crystal these are the transverse frequencies.", "Each element's frequency in cm⁻¹, if one of its atoms moved in every primitive cell, all in step, with the other atoms held, as a root mean square over sites and directions: Ga 220 and N 492. That leaves out the forces between an atom and its own copies, the nearest 3.2 Å away, so an atom that moved alone could be far faster. The root mean square of all the frequencies at Γ, with the three acoustic ones as zero, is 381 cm⁻¹."]}, "run_times": {"this_calculation": ["Our DFT code, revPBE+D3 DFPT Γ-point phonons with their ground state (2 atoms, 9×9×9 k-mesh): 4 s on 4 vCPUs (AMD EPYC)."]}}